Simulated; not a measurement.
{"formula": "Rb2PbZrSe4", "space_group": "P2/m", "property": "orbital make-up of the electronic states", "method": {"name": "r²SCAN+rVV10, with Löwdin's projections of the states", "program": "our DFT code", "known_error": "In our tests on 61 crystals, our DFT code and VASP agreed within 0.05 eV on a centre and 1 point on a share nine times in ten, but another choice of orbitals often changes a share by 10 to 60% of itself, and typically moves a centre by 0.1 eV, or by 0.3 for an early metal's d and 0.7 for a metal's p."}, "notes": ["Our DFT code projects the states on free atoms' orbitals, made orthogonal by Löwdin's method, and our own script averages over energy, so counts and shares are approximate.", "A shell's centre is the mean energy of the middle 80% of its filled states, over all its element's atoms, and its marks are the means around their 10% and 90% points. Its count includes its share of the bonds, so a formally empty shell has one too.", "Energies are from the valence-band top, and states are counted down to −17 eV. A shell may have gaps between its marks, so its centre is a mean and needn't be a level. Weight in a distant band can pull a mark far out, and the centre too.", "The shares of the highest filled and the lowest empty state are means over any states that are degenerate with them. Those within 0.3 eV can differ, since a flatter band nearby can outweigh that state.", "The rest of the states lies in shells that aren't named, such as most elements' outer s, or in no orbital, as between the atoms. Most metals' empty p shells aren't projected on, so their neighbours' counts and shares take in part of that weight.", "These states are calculated without spin–orbit coupling, which would split Pb 6p, Rb 4p and Se 4p."], "caution": "The crystal's structure or ground state is in some doubt; see the notes after the results.", "values": {"filled_shells": {"Rb 4p": {"electrons_per_atom": 6.0, "centre_eV": -11.53, "lower_mark_eV": -12.2, "upper_mark_eV": -11.0}, "Pb 6s": {"electrons_per_atom": 1.9, "centre_eV": -7.14, "lower_mark_eV": -9.5, "upper_mark_eV": -1.1}, "Pb 6p": {"electrons_per_atom": 1.6, "centre_eV": null, "lower_mark_eV": null, "upper_mark_eV": -1.8}, "Zr 4d": {"electrons_per_atom": 2.6, "centre_eV": null, "lower_mark_eV": null, "upper_mark_eV": -1.4}, "Se 4p": {"electrons_per_atom": 4.8, "centre_eV": -2.47, "lower_mark_eV": -4.0, "upper_mark_eV": -1.1}}, "shares_within_0.3_eV_of_the_valence_band_top_percent": {"Se 4p": 73, "Pb 6s": 18, "Zr 4d": 5, "Pb 6p": 1, "the rest": 3}, "shares_within_0.3_eV_of_the_conduction_band_bottom_percent": {"Zr 4d": 80, "Se 4p": 9, "the rest": 11}, "shares_of_the_highest_filled_state_percent": {"Se 4p": 77, "Pb 6s": 20, "the rest": 3}, "shares_of_the_lowest_empty_state_percent": {"Zr 4d": 81, "Se 4p": 4, "the rest": 15}}, "structure": {"cell": {"a": 7.468, "b": 4.132, "c": 8.124, "beta": 106.18}, "sites": [["Rb", "1a", 0, 0, 0], ["Rb", "1e", 0.5, 0.5, 0], ["Pb", "1f", 0, 0.5, 0.5], ["Zr", "1g", 0.5, 0, 0.5], ["Se", "2m", 0.2667, 0, 0.6991], ["Se", "2n", 0.2938, 0.5, 0.3088]], "relaxed_in": "r²SCAN+rVV10", "starting_structure": "a calculated one from the Alexandria database"}, "ground_state": {"method": "r²SCAN+rVV10", "program": "our DFT code", "energy_above_hull_meV_per_atom": 15, "magnetic_order": "none"}, "notes_on_the_results": {"notes": ["Part of Pb 6p lies far down, among the s bands, which pull its lower mark down to −12.7 eV, and can pull its centre too, which comes out at −4.21 eV, so neither is given as a value.", "Part of Zr 4d lies far down, among the s bands, which pull its lower mark down to −8.7 eV, and can pull its centre too, which comes out at −3.13 eV, so neither is given as a value.", "The highest energy at which Rb 4p holds most of the states is −10.77 eV, and the next band begins 2.65 eV above that.", "The remaining notes are on the crystal's structure and ground state.", "Spin–orbit coupling narrows the gap in r²SCAN+rVV10 little, if at all. In our tests on such compounds of Pb, Bi or Po, that gap was typically 20 to 30% narrower than HSE06's, which may itself be too wide."]}, "run_times": {"this_property": ["Our DFT code, r²SCAN+rVV10 single point with density of states (8 atoms, 112 k-points, 784-point k-mesh for the density of states): 45 s on 16 vCPUs (Intel Xeon)."]}}